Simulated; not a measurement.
{"material": "amorphous Ta₇₅Hf₇Te₁₈ oxide", "family": "optical oxide films and glasses", "design": {"base": "Ta", "second": "Hf", "second_percent": 7, "third": "Te", "third_percent": 18, "fourth": null, "fourth_percent": 0}, "nominal_atomic_percent": {"Hf": 2.07, "O": 70.37, "Ta": 22.22, "Te": 5.33}, "method": "One cell of this glass, which learned potentials quenched from the melt and DFT then relaxed. One cell's values scatter about the glass's. Springs kept the hot anions from pairing. So fast a quench leaves more disorder than a real glass has, and the composition may really crystallise or unmix. VASP then calculated the cells in r²SCAN+rVV10 at one k-point, without spin. A cell counts as relaxed if no force is over 0.15 eV/Å. A learned potential proposes how the ions follow a strain or a field, and directions in which it slides are pinned. That can leave one cell's modulus a fifth too high. The moduli are Voigt's averages, an upper bound. Neighbours are counted within 1.32 times the cation's usual distance to its three nearest anions, and their means are over the cations. The mean bond length averages each kind of bond's median. The formation energy is from the elements' crystals and molecules, whose runs had their own cutoff and k-meshes, with no correction. The electrons' responses are plain r²SCAN's. The spectrum is of independent electrons on a finer mesh, with the empty bands raised by HSE06's shift. Tauc's line is fitted where α is 30,000 to 200,000 per cm, and no gap is given where it ends well below the cells' lowest transitions. The index is at 633 nm, from ε∞ in a finite field, with that spectrum's dispersion.", "check_against_measurements": {"summary": "Against measurements on dense films and bulk glasses of oxides and oxynitrides, this method's mean error, and its root-mean-square error in a change, were: density 1% low and 5% (45 cases); Young's modulus 18% low and 21% (29 cases); index 1% high and 3% (34 cases); dielectric constant κ 3% low and 37% (76 cases); Tauc gap 13% low and 23% (31 cases, and 1 with no value). Over amorphous materials of all sorts, they were 1% high and 2% for 50 bond lengths, and 1% high and 13% for 53 coordination numbers. No formation energy or thermal conductivity was compared.", "properties": {"density": {"bar": "met", "least_change_taken_as_resolved": "12%"}, "Young's modulus": {"bar": "missed, with an error in a change of 21% (23% among films), against a bar of 11% and 64% for predicting no change", "least_change_taken_as_resolved": "26%"}, "refractive index": {"bar": "missed, with an error in a change of 4.1% among films, against a bar of 3.5% and 19% for predicting no change", "least_change_taken_as_resolved": "7%"}, "dielectric constant κ": {"bar": "missed, with an error in a change of 37% (45% among films), against a bar of 15% and 90% for predicting no change", "least_change_taken_as_resolved": "57%"}, "Tauc gap": {"bar": "missed, with an error in a change of 23%, against a bar of 9% and 39% for predicting no change", "least_change_taken_as_resolved": "26%"}, "mean bond length": {"bar": "missed, with an error in a change of 2.7% among films, against a bar of 2% and 22% for predicting no change", "least_change_taken_as_resolved": "4%"}, "mean coordination number": {"bar": "missed, with an error in a change of 13% (15% among films), against a bar of 10% and 69% for predicting no change", "least_change_taken_as_resolved": "17%"}}}, "atoms_in_the_cell": {"Hf": 2, "O": 71, "Ta": 22, "Te": 6}, "density_g_per_cm3": 7.474, "youngs_modulus_gpa": 90.392, "mean_coordination": 5.4, "mean_bond_length_angstrom": 1.983, "formation_energy_ev_per_atom": -2.74, "static_dielectric_constant": 19.711, "refractive_index": 2.14, "tauc_gap_ev": 4.389, "bulk_modulus_gpa": 61.501, "shear_modulus_gpa": 36.012, "electronic_dielectric_constant": 4.38, "hse06_gap_between_levels_at_gamma_ev": 4.484, "failures": [], "structure_from_the_learned_potential": {"cubic_cell_side_angstrom": 11.214, "positions_angstrom": {"Hf": [[1.702, 10.426, 6.642], [10.7, 9.435, 9.137]], "O": [[7.36, 10.298, 10.558], [4.46, 9.236, 9.9], [9.259, 8.087, 8.887], [6.87, 5.356, 6.186], [0.067, 2.002, 4.159], [1.157, 8.421, 2.316], [9.515, 11.085, 8.539], [1.157, 2.162, 9.548], [2.965, 10.764, 1.18], [4.967, 0.458, 10.634], [10.491, 7.332, 1.021], [6.333, 3.051, 6.887], [6.125, 3.294, 2.974], [7.598, 5.579, 2.253], [4.598, 6.523, 6.867], [0.907, 9.629, 4.929], [11.05, 7.026, 5.359], [5.406, 9.546, 1.041], [5.176, 4.574, 8.618], [2.402, 4.85, 9.156], [2.961, 7.267, 4.322], [3.758, 6.862, 9.623], [8.53, 8.2, 5.843], [4.466, 0.115, 3.354], [9.036, 10.59, 5.488], [3.313, 0.849, 8.09], [9.898, 8.874, 3.433], [8.563, 1.91, 2.839], [4.63, 4.589, 4.71], [5.788, 0.457, 8.065], [9.115, 10.772, 1.561], [6.7, 4.526, 11.126], [7.97, 4.655, 8.496], [5.631, 8.302, 5.248], [0.462, 4.599, 10.949], [2.124, 6.24, 6.671], [6.328, 10.965, 5.494], [10.986, 9.5, 7.04], [0.359, 5.728, 8.301], [9.923, 3.371, 9.321], [6.731, 2.447, 9.394], [5.43, 6.821, 0.691], [2.657, 8.52, 7.343], [9.012, 5.463, 11.08], [8.329, 3.935, 4.677], [1.246, 10.677, 8.767], [3.559, 5.152, 2.307], [7.25, 9.457, 3.245], [2.907, 2.699, 4.021], [8.87, 2.173, 6.772], [0.328, 0.903, 6.589], [0.984, 8.015, 9.379], [0.739, 3.466, 7.099], [3.928, 3.125, 6.937], [0.468, 10.734, 2.21], [3.718, 9.968, 5.761], [6.958, 7.069, 9.899], [3.586, 8.381, 2.139], [3.944, 2.737, 9.813], [2.41, 0.734, 5.407], [6.703, 9.097, 8.046], [4.133, 2.293, 1.567], [9.785, 4.986, 6.526], [10.767, 9.799, 11.07], [7.966, 8.144, 1.014], [2.591, 6.916, 0.548], [6.558, 0.506, 1.657], [9.777, 4.089, 2.049], [0.822, 5.769, 2.382], [8.644, 2.223, 0.192], [1.121, 4.393, 4.837]], "Ta": [[0.437, 3.866, 9.046], [7.993, 3.571, 10.098], [7.959, 3.798, 2.949], [5.923, 10.334, 9.39], [7.245, 9.932, 1.326], [4.211, 3.588, 3.067], [8.181, 4.035, 6.691], [5.048, 2.253, 8.278], [10.596, 9.145, 1.624], [0.435, 5.395, 6.223], [5.114, 4.672, 6.493], [7.182, 9.365, 5.06], [10.667, 5.417, 1.036], [2.434, 6.722, 2.446], [9.712, 0.524, 6.839], [7.381, 6.355, 0.5], [2.12, 6.872, 8.536], [10.386, 8.762, 5.253], [1.311, 2.436, 5.29], [4.168, 8.058, 0.245], [3.824, 7.886, 5.851], [4.708, 0.52, 1.286]], "Te": [[2.175, 10.042, 2.816], [9.767, 1.426, 1.514], [4.496, 0.483, 5.195], [4.057, 4.733, 10.128], [2.368, 0.719, 9.707], [7.662, 7.412, 8.194]]}}, "structure_relaxed_by_dft": {"cubic_cell_side_angstrom": 11.15, "positions_angstrom": {"Hf": [[1.686, 10.347, 6.583], [10.599, 9.356, 9.065]], "O": [[7.335, 10.243, 10.48], [4.381, 9.216, 9.819], [9.196, 7.982, 8.786], [6.813, 5.309, 6.135], [0.052, 1.882, 4.048], [1.1, 8.386, 2.263], [9.412, 11.0, 8.474], [1.159, 2.108, 9.48], [2.896, 10.816, 1.177], [4.943, 0.496, 10.543], [10.526, 7.267, 0.871], [6.287, 3.029, 6.898], [6.101, 3.372, 3.037], [7.7, 5.656, 2.3], [4.573, 6.516, 6.938], [0.895, 9.563, 4.864], [10.987, 6.958, 5.28], [5.367, 9.526, 1.009], [5.164, 4.56, 8.646], [2.426, 4.827, 9.092], [2.93, 7.249, 4.256], [3.787, 6.822, 9.589], [8.472, 8.077, 5.801], [4.458, 0.12, 3.324], [8.955, 10.475, 5.406], [3.326, 0.809, 8.1], [9.791, 8.766, 3.373], [8.49, 1.92, 2.841], [4.496, 4.617, 4.756], [5.81, 0.455, 7.988], [9.051, 10.757, 1.596], [6.72, 4.524, 0.027], [7.905, 4.628, 8.48], [5.575, 8.174, 5.206], [0.545, 4.529, 10.886], [2.143, 6.23, 6.584], [6.282, 10.843, 5.454], [10.888, 9.456, 6.972], [0.402, 5.71, 8.237], [9.888, 3.375, 9.261], [6.692, 2.437, 9.413], [5.465, 6.819, 0.778], [2.615, 8.49, 7.315], [8.993, 5.447, 10.988], [8.375, 3.941, 4.668], [1.211, 10.606, 8.687], [3.513, 5.141, 2.307], [7.137, 9.351, 3.188], [2.876, 2.648, 4.001], [8.805, 2.133, 6.718], [0.311, 0.894, 6.528], [0.988, 7.972, 9.344], [0.78, 3.426, 7.042], [3.895, 3.099, 6.962], [0.395, 10.655, 2.154], [3.699, 9.892, 5.724], [6.916, 7.094, 9.887], [3.495, 8.402, 2.06], [3.893, 2.742, 9.819], [2.411, 0.716, 5.388], [6.662, 9.03, 7.972], [4.138, 2.345, 1.559], [9.74, 4.957, 6.561], [10.639, 9.803, 10.97], [8.128, 8.186, 1.007], [2.595, 6.833, 0.521], [6.538, 0.561, 1.635], [9.747, 4.013, 1.994], [0.773, 5.732, 2.411], [8.672, 2.177, 0.193], [1.043, 4.32, 4.76]], "Ta": [[0.48, 3.828, 8.977], [7.981, 3.562, 10.096], [7.943, 3.823, 2.95], [5.886, 10.279, 9.324], [7.21, 9.936, 1.31], [4.179, 3.611, 3.1], [8.127, 3.992, 6.667], [5.024, 2.219, 8.298], [10.441, 9.05, 1.548], [0.435, 5.354, 6.171], [5.055, 4.658, 6.529], [7.126, 9.237, 5.009], [10.651, 5.361, 0.994], [2.374, 6.712, 2.418], [9.635, 0.474, 6.768], [7.401, 6.384, 0.54], [2.134, 6.842, 8.49], [10.302, 8.689, 5.182], [1.259, 2.376, 5.218], [4.167, 8.005, 0.22], [3.771, 7.811, 5.825], [4.669, 0.564, 1.279]], "Te": [[2.094, 10.019, 2.768], [9.762, 1.455, 1.576], [4.49, 0.466, 5.159], [4.028, 4.693, 10.14], [2.327, 0.653, 9.674], [7.573, 7.331, 8.146]]}}, "run_times": ["melt and quench on the learned potential PET-MAD-S 1.6 (with VASP's single points, to correct its pressure), 6 runs (98 to 101 atoms): 4,058 to 4,763 s each on 4 vCPUs (Intel Xeon).", "r²SCAN+rVV10 relaxation in VASP, 6 runs (98 to 101 atoms): 464 to 2,000 s each on 16 vCPUs (AMD EPYC, Intel Xeon).", "r²SCAN response to a field in VASP, 4 runs (98 to 101 atoms): 1,971 to 2,709 s each on 16 vCPUs (AMD EPYC, Intel Xeon).", "r²SCAN+rVV10 force constants in VASP, 4 runs (98 to 101 atoms): 632 to 792 s each on 16 vCPUs (AMD EPYC, Intel Xeon).", "r²SCAN+rVV10 elastic constants in VASP, 6 runs (98 to 101 atoms): 850 to 2,066 s each on 16 vCPUs (AMD EPYC, Intel Xeon).", "HSE06 levels in VASP, 4 runs (98 to 101 atoms): 246 to 326 s each on 16 vCPUs (AMD EPYC, Intel Xeon).", "r²SCAN optical spectrum in VASP, 4 runs (98 to 101 atoms): 810 to 1,217 s each on 16 vCPUs (AMD EPYC)."]}